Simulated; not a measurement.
{"formula": "Zr3Pd7Si4", "space_group": "C2/m", "property": "optical response and colour of a metal", "method": {"name": "r²SCAN", "program": "dft", "known_error": "In our tests on 21 metals, its reflectance near 633 nm missed the measured one by 4 percentage points in the median, but by 19 to 28 in copper, TiN and AuAl₂, and in an earlier test by 38 in VN."}, "notes": ["The spectrum is that of independent particles, without local fields or spin–orbit coupling. The free electrons' damping isn't calculated, but taken as 0.1 eV. The transitions between bands are smeared by 0.1 eV, and their lifetimes, which would smooth peaks and dips, are left out.", "A reflectance is a flat surface's at normal incidence, and the colour is that of its mirror reflection in daylight. They and ε are means over polarisations. The film is free-standing and has that mean ε, and the sunlight is AM1.5G. The sphere is far smaller than the wavelength, and a value for a range is a mean over photon energy.", "The lowest plasmon is taken as the first energy at which ε₁ rises through zero with an ε₂ under 2, or under 5 if that zero is sharp. The strongest peak of energy loss can lie far higher. Over 8 eV ε₁ often grazes zero, so the plasmon can be many eV wide, and another zero could have counted. Its energy hasn't been tested against measurement."], "structure": {"cell": {"a": 14.973, "b": 3.91, "c": 9.199, "beta": 125.02}, "sites": [["Zr", "2a", 0, 0, 0], ["Zr", "4i", 0.3188, 0, 0.3225], ["Pd", "2c", 0, 0, 0.5], ["Pd", "4i", 0.1698, 0, 0.4297], ["Pd", "4i", 0.3075, 0, 0.971], ["Pd", "4i", 0.4894, 0, 0.7092], ["Si", "4i", 0.1084, 0, 0.8251], ["Si", "4i", 0.3421, 0, 0.7471]], "relaxed_in": "r²SCAN", "starting_structure": "a calculated one from the Alexandria database"}, "values": {"unscreened_plasma_energy_of_free_electrons_eV": 2.47, "least_unscreened_plasma_energy_over_polarisations_eV": 2.26, "polarisation_of_plasmon_and_onset": "in the direction in which the crystal conducts best", "lowest_plasmon_eV": 16.4, "interband_onset_eV": null, "reflectance_percent": {"450 nm": 50, "550 nm": 54, "633 nm": 52, "650 nm": 52}, "permittivity_at_633_nm": {"ε1": 3.5, "ε2": 21}, "interband_ε2": {"0.5 eV": 63, "0.75 eV": 53, "1 eV": 40, "1.25 eV": 29, "1.5 eV": 25, "2 eV": 21, "3 eV": 14, "5 eV": 7.6}, "colour_CIELAB": {"L*": 78, "a*": -2, "b*": 3, "C*": 4}, "sunlight_absorbed_by_an_opaque_piece_percent": 44, "daylight_through_a_10_nm_film_percent": 22, "width_of_hyperbolic_range_eV": 0.0, "absorption_of_a_small_sphere_in_water_um2_per_um3": {"400 to 700 nm": 15, "700 to 1350 nm": 5.1}, "mean_interband_ε2_from_800_to_2500_nm": 41}, "ground_state": {"method": "r²SCAN", "program": "dft", "energy_above_hull_meV_per_atom": 45, "magnetic_order": "none"}, "notes_on_the_results": {"notes": ["The free electrons' plasma energy is 2.47 eV (2.6 at 11° from a, 2.5 along b and 2.3 at 46° from c). The plasmon is given for light polarised in the direction in which the crystal conducts best. That polarisation's ε₁ first rises through zero at 0.52 eV, but with an ε₂ of 60 that is too damped to count as a plasmon. The lowest zero that is sharp, or has little loss, is the plasmon at 16.40 eV.", "For light polarised in the direction in which the crystal conducts best, the ε₂ of the transitions between bands is already over 1 at 0.3 eV, the lowest energy that is looked at, so no onset is given. A clear window, in which it stays under 1 just above the plasmon, is looked for only where the plasmon lies under 5 eV.", "At 633 nm, depending on the polarisation, the reflectance runs from 49 to 54%, a contrast of 5 points.", "The absorption of a small sphere of it in water has no strong, clear peak between 0.5 and 5 eV, but rises to 60 μm² per μm³ by 5 eV. The sphere's plasmon needs ε₁ near −3.5 and a small ε₂.", "From 4.91 eV to 7.10 eV, ε₁ is negative for one polarisation and positive for another, and that is the widest of several such stretches. But to count as hyperbolic it has to be larger in size than ε₂ in both, and no such range is 0.05 eV wide. Within that stretch it comes nearest at 5.56 eV, where ε is −1.2 + 6.6i along b and 0.91 + 7.1i along a."]}, "run_times": {"this_property": ["r²SCAN single point with independent-particle optics (14 atoms, 288 k-points, 207 bands, k·p interpolation between the k-points): 52 s on 16 vCPUs (AMD EPYC)."]}}